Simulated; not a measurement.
{"formula": "Al0.746Pt0.254", "space_group": "Fm-3m", "property": "random alloy", "of": {"alloy": "Al1-xPtx", "x": 0.254}, "method": {"name": "r²SCAN on a special quasirandom cell of 63 atoms, at 0 K and without the entropy of mixing", "program": "The DFT code, and icet 4.0 for the arrangement", "known_error": "In our tests on six alloys of two metals, the mixing energy missed the measured or fitted one by 17 meV per atom on average, and by 48 in Cu–Au."}, "notes": ["Neither end member was found to have moments, and the cell was calculated without spin.", "The distances are means over each shared site's 12 nearest atoms.", "The formation energy is relative to fcc Al and fcc Pt.", "Our list of phases has no other structure of this formula, so none was compared."], "structure": {"cell": {"a": 3.928}, "sites": [[{"Al": 0.746, "Pt": 0.254}, "4a", 0, 0, 0]], "relaxed_in": "r²SCAN", "starting_structure": "one between the relaxed Al and Pt, both begun in the structure of Al, which is a measured one from the Crystallography Open Database"}, "values": {"mixing_energy_meV_per_atom": -516.9, "interaction_parameter_eV_per_shared_site": -2.728, "formation_energy_eV_per_atom": -0.517, "density_g_per_cm3": 7.64, "volume_Å3_per_atom": 15.15, "volume_above_vegards_law_percent": -3.8, "mean_nearest_neighbour_distances_Å": {"Al–Al": 2.82, "Al–Pt": 2.71, "Pt–Pt": 2.97}}, "ground_state": {"method": "r²SCAN", "program": "dft", "energy_above_hull_meV_per_atom": 229}, "notes_on_the_results": {"notes": ["Among measured and predicted phases the hull is of Pt8Al21 (I4_1/a) and Al in its lowest form, and lies 746 meV per atom below the end members in this structure, from which the mixing energy is taken.", "The mixing energy takes the end members on the cell's own k-points, and would be −518.0 meV per atom with them on their usual meshes. In our tests on small cells of metals, the k-points left errors of up to 4 meV per atom in the mixing energy.", "The structure is the supercell's average, in Al's symmetry, and the atoms lie up to 0.38 Å from its sites. A learned potential took the relaxation's first steps, and DFT finished it."]}, "run_times": {"this_property": ["r²SCAN single point, 10 runs: from 1 s (1 atom, 8×8×8 k-mesh, spin-polarised) to 28 s (1 atom, 7,560 k-points) on 4 vCPUs, summing to 83 s.", "r²SCAN single point (63 atoms, 120 k-points): 6.0 min on 16 vCPUs (AMD EPYC).", "r²SCAN relaxation, 7 runs (1 atom): from 3 s (18×18×18 k-mesh, 3 steps) to 16 s (12×12×12 k-mesh, spin-polarised, 6 steps) on 4 vCPUs, summing to 52 s.", "r²SCAN relaxation (63 atoms, 48 k-points, 6 steps): 11 min on 16 vCPUs (AMD EPYC).", "r²SCAN single point with band energies, 2 runs (1 atom, 14×14×14 k-mesh, bands at 376 k-points): 1 to 2 s each on 4 vCPUs.", "The learned potential PET-MAD, first guess at the structure, which DFT may not use (1 atom): 11 s on 4 vCPUs (AMD EPYC).", "The learned potential PET-MAD, relaxations of the shaken end members, with the choice of their supercell (63 atoms): 74 s on 4 vCPUs (AMD EPYC).", "icet and the learned potential PET-MAD, search for a special quasirandom structure, and its relaxation to start DFT from (63 atoms): 54 s on 4 vCPUs (AMD EPYC).", "Together these used 4.8 vCPU-hours.", "Its runs, timed or not, include those on its pure end members."]}}